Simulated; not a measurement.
{"formula": "Ni4PdPt5", "space_group": "Pmmm", "property": "orbital make-up of the electronic states", "method": {"name": "r²SCAN, with Löwdin's projections of the states", "program": "our DFT code", "known_error": "In our tests on 61 crystals, our DFT code and VASP agreed within 0.05 eV on a centre and 1 point on a share nine times in ten, but another choice of orbitals often changes a share by 10 to 60% of itself, and typically moves a centre by 0.1 eV, or by 0.3 for an early metal's d and 0.7 for a metal's p."}, "notes": ["Our DFT code projects the states on free atoms' orbitals, made orthogonal by Löwdin's method, and our own script averages over energy, so counts and shares are approximate.", "A shell's centre is the mean energy of the middle 80% of its filled states, over all its element's atoms, and its marks are the means around their 10% and 90% points. Its count includes its share of the bonds, so a formally empty shell has one too.", "Energies are from the Fermi level, and states are counted down to −12 eV. A shell may have gaps between its marks, so its centre is a mean and needn't be a level. Weight in a distant band can pull a mark far out, and the centre too.", "Densities of states are of both spins, and are converged to about 5%, except beside narrow peaks and in dips. Those at the Fermi level are averaged over about 0.1 eV, so beside a steep edge they take in its tail.", "The rest of the states lies in shells that aren't named, such as most elements' outer s, or in no orbital, as between the atoms. Most metals' empty p shells aren't projected on, so their neighbours' counts and shares take in part of that weight.", "These states are calculated without spin–orbit coupling, which would split Pt 5d.", "The remaining notes are on the crystal's structure and ground state.", "r²SCAN can give a metal moments that are too large, or that the real one lacks, and can choose the wrong order."], "values": {"filled_shells": {"Ni 3d": {"electrons_per_atom": 8.7, "centre_eV": -2.08, "lower_mark_eV": -4.4, "upper_mark_eV": -0.5}, "Pd 4d": {"electrons_per_atom": 9.3, "centre_eV": -2.94, "lower_mark_eV": -5.5, "upper_mark_eV": -0.7}, "Pt 5d": {"electrons_per_atom": 9.0, "centre_eV": -3.58, "lower_mark_eV": -5.9, "upper_mark_eV": -0.9}}, "states_at_the_fermi_level_per_eV_per_atom": 0.9, "mean_states_per_eV_per_atom_in_ranges_from_the_fermi_level": {"−1.5 to 0 eV": 1.61, "−0.3 to 0 eV": 1.1, "0 to 0.3 eV": 0.86, "0 to 1.5 eV": 0.61}, "shares_at_the_fermi_level_percent": {"Ni 3d": 51, "Pt 5d": 31, "Pd 4d": 7, "the rest": 11}, "states_at_the_fermi_level_per_eV_per_atom_of_its_element": {"Ni 3d": 1.15, "Pd 4d": 0.67, "Pt 5d": 0.56}}, "structure": {"cell": {"a": 2.718, "b": 3.617, "c": 13.801}, "sites": [["Ni", "2q", 0, 0, 0.2069], ["Ni", "2q", 0, 0, 0.4028], ["Pd", "1a", 0, 0, 0], ["Pt", "1h", 0.5, 0.5, 0.5], ["Pt", "2t", 0.5, 0.5, 0.1113], ["Pt", "2t", 0.5, 0.5, 0.3057]], "relaxed_in": "r²SCAN", "starting_structure": "a calculated one from the Alexandria database"}, "ground_state": {"method": "r²SCAN", "program": "our DFT code", "energy_above_hull_meV_per_atom": 21, "magnetic_order": "ferromagnetic"}, "notes_on_the_results": {"notes": ["Within 1.5 eV of the Fermi level the density of states, per eV and atom and averaged over about 0.1 eV, is highest (2.11) at −1.25 eV. Within 1.5 eV of the Fermi level it is lowest (0.23) at the upper end of that range."]}, "run_times": {"this_property": ["Our DFT code, r²SCAN single point with density of states (10 atoms, 390 k-points, 2,160-point k-mesh for the density of states, spin-polarised): 58 s on 16 vCPUs (AMD EPYC)."]}}